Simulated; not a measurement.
{"formula": "NdRe2", "space_group": "P6_3/mmc", "property": "surface energy and work function", "of": {"face": "(0 0 0 1)", "termination": "half a plane of Re, with Nd at 0.55 Å beneath it as cut"}, "method": {"name": "r²SCAN on a slab", "program": "our DFT code", "known_error": "In our r²SCAN tests, work functions were 0.2 eV too low on average and up to 0.7 (37 faces of 16 crystals), and five elements' mean surface energies within 21% of measurement; compounds' are untested."}, "notes": ["The surface stress is rough: in our test on one face of a metal, it went from 0.8 to 1.9 N/m with the mesh and the thickness.", "The cut leaves half of one plane on each side, and a face that ends in a whole plane can have very different values.", "The cut breaks 34.4 Nd–Re (3.19 to 3.22 Å), 11.5 Nd–Nd (3.36 Å) and 11.5 Re–Re (2.75 Å) bonds per nm², for the two new faces together.", "The slab is bare and stoichiometric. A learned potential (PET-OMat) chose its cut and starting positions, from which r²SCAN relaxed it. A reconstruction may have been missed, and no other thickness was tried.", "The values leave out spin–orbit coupling.", "The remaining notes are on the crystal's structure and ground state.", "Nd is calculated as trivalent, with its 4f electrons held in the core, so their moment and levels are left out. Its PAW file is pslibrary's, regenerated with an added f projector that was set by agreement with VASP.", "The ground state's values with spin–orbit coupling are our DFT code's without it, plus the changes that VASP finds in r²SCAN, since our DFT code can't add it with our PAW files that hold 4f electrons in the core."], "structure": {"cell": {"a": 5.497, "c": 8.908}, "sites": [["Nd", "4f", "1/3", "2/3", 0.0622], ["Re", "2a", 0, 0, 0], ["Re", "6h", 0.8303, 0.6606, 0.25]], "relaxed_in": "r²SCAN", "starting_structure": "a calculated one from the Materials Project", "slab": {"atoms": 48, "thickness_A": 17.8, "surface_cell": {"a": 5.5, "b": 9.52, "gamma": 90.0}}}, "values": {"surface_energy_J_per_m2": 1.73, "work_function_eV": 2.48, "tensile_surface_stress_averaged_over_directions_N_per_m": 3.8, "outer_atoms_move_out_from_slab_middle_A": {"Re": -0.47}}, "ground_state": {"method": "r²SCAN", "program": "our DFT code", "energy_above_hull_meV_per_atom": 21, "magnetic_order_without_4f_moments": "none"}, "notes_on_the_results": {"notes": ["Another cut of this face gives 1.85 J/m², as the mean of its two sides."]}, "run_times": {"this_property": ["The learned potential PET-OMat, first guess at the structure, which DFT may not use (12 atoms): 10 s on 4 vCPUs (AMD EPYC).", "The learned potential PET-OMat, screening and relaxations of candidate slabs, 3 runs (at most 112 atoms): from 75 s (1 face) to 6.6 min (12 faces) on 16 vCPUs (AMD EPYC), summing to 9.2 min.", "Our DFT code, r²SCAN relaxation in a fixed cell, 5 runs (cell with vacuum): from 22 s (24 atoms, 49 k-points, 5 steps) to 8.9 min (72 atoms, 16 k-points, 13 steps) on 16 vCPUs, summing to 13 min.", "Our DFT code, r²SCAN single point, 9 runs: from 21 s (24 atoms, 100 k-points, cell with vacuum) to 3.0 min (72 atoms, 30 k-points, cell with vacuum) on 16 vCPUs (AMD EPYC), summing to 9.8 min.", "Our DFT code, r²SCAN single point (12 atoms, 800 k-points): 21 s on 4 vCPUs (AMD EPYC).", "Together these used 8.5 vCPU-hours.", "These runs were for 5 cuts of its faces together."]}}